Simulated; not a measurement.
{"formula": "ErNbO4", "space_group": "C2/c", "property": "lattice thermal conductivity", "of": {"temperature_K": 600}, "method": {"name": "the phonons' Boltzmann equation with three-phonon, four-phonon and isotope scattering, and wave-like tunnelling between branches, on forces from r²SCAN", "program": "Our DFT code, phono3py 4.13 and FourPhonon 1.3, with our own scripts for the force constants", "known_error": "In our test of r²SCAN near 300 K on 7 crystals with such strongly damped phonons, it was typically a factor of 1.4 from the measured value, and mostly too low."}, "notes": ["The crystal is taken as perfectly ordered, and any mixing of its elements on one kind of site, as in a solid solution, would usually lower the conductivity, and greatly if their masses differ widely.", "The conductivity is a mean over directions, for the perfect lattice as it is at 0 K, whether or not that survives to this temperature.", "The force constants were fitted to the forces in 118 randomly displaced supercells, with Born charges found by perturbation theory in our DFT code with r²SCAN.", "The strongest bonds set the cubic forces' share, which says little of a loosely held atom.", "The carriers' medians are weighted by the heat that each mode carries, and that of the free path needn't be the product of the other two. These medians follow whichever modes still carry the heat, so more scattering can raise them.", "Branches are counted from the lowest at each wavevector.", "The phonons' mesh has 770 wavevectors, and a listed mode's share of the heat is that of all its equivalent wavevectors together. The modes nearest Γ also stand for the longer waves that the mesh misses, so their shares, and those of the lowest frequencies, depend on the mesh.", "Tunnelling between branches is in the conductivity, and is left out of the shares of the heat and of the medians.", "The 4f levels of Er, which scatter phonons and hold heat in a real crystal, are left out.", "An element's sites are numbered in the order in which the structure lists them.", "Wavevectors q are in the reciprocal axes of the conventional cell. After ≡ comes the shortest equivalent one.", "Our tests of these vibrations against measurement had no crystal with a partly filled 4f shell in the core.", "The remaining notes are on the crystal's structure and ground state.", "Er is calculated as trivalent, with its 4f electrons held in the core, so their moment and levels are left out. Its PAW file is pslibrary's, regenerated with an added f projector that was set by agreement with VASP.", "The gap in r²SCAN is usually too narrow, but the 4f levels that are left out, above all Pr's and Tb's, can really lie inside a wide gap, and make the real one narrower still."], "caution": "Some of these results are doubtful; see the notes after them.", "structure": {"cell": {"a": 7.037, "b": 10.872, "c": 5.067, "beta": 132.05}, "sites": [["Er", "4e", 0, 0.1282, 0.25], ["Nb", "4e", 0, 0.6092, 0.25], ["O", "8f", 0.1633, 0.2884, 0.6624], ["O", "8f", 0.2508, 0.0322, 0.7951]], "relaxed_in": "r²SCAN", "starting_structure": "a calculated one from the Materials Project"}, "values": {"conductivity_W_per_m_K": 2.8, "conductivity_by_axis_W_per_m_K": {"a": 3.0, "b": 2.4, "c": 3.0}, "isotopically_pure_conductivity_W_per_m_K": 2.8, "conductivity_in_100_nm_grains_W_per_m_K": 2.4, "conductivity_by_axis_within_one_100_nm_grain_W_per_m_K": {"a": 2.6, "b": 2.1, "c": 2.6}, "frequency_below_which_heat_is_carried_in_100_nm_grains_cm-1": {"50%": 82, "90%": 410}, "percent_of_heat_by_the_lowest_three_branches_in_100_nm_grains": 62, "lattice_thermal_diffusivity_mm2_per_s": 0.89, "isochoric_heat_capacity_MJ_per_m3_K": 3.18, "heat_carriers": {"median_free_path_nm": 7.6, "median_speed_km_per_s": 2.8, "median_lifetime_ps": 2.4, "percent_of_heat_capacity_that_carries_half_the_heat": 1.0}, "frequency_below_which_heat_is_carried_cm-1": {"50%": 71, "90%": 385}, "percent_of_heat_by_frequency_cm-1": {"0 to 100": 65, "100 to 200": 15, "200 to 300": 5, "300 to 400": 5, "400 to 500": 3, "500 to 600": 1, "600 to 700": 2, "over 700": 3}, "percent_of_heat_by_branch": {"1": 16, "2": 29, "3": 23, "4": 2, "5": 2, "6": 3, "7 to 36": 25}, "modes_that_carry_the_most_heat": [{"branch": 3, "at": "q = (1/7, 0, 0)", "equivalent_wavevectors": 2, "frequency_cm-1": 58, "speed_km_per_s": 6.2, "lifetime_ps": 12, "percent_of_heat": 3.1}, {"branch": 3, "at": "q = (0, 1/5, 0)", "equivalent_wavevectors": 2, "frequency_cm-1": 35, "speed_km_per_s": 5.7, "lifetime_ps": 17, "percent_of_heat": 2.9}, {"branch": 2, "at": "q = (1/7, 0, −1/11)", "equivalent_wavevectors": 2, "frequency_cm-1": 27, "speed_km_per_s": 3.8, "lifetime_ps": 32, "percent_of_heat": 2.8}, {"branch": 2, "at": "q = (0, 0, 1/11)", "equivalent_wavevectors": 2, "frequency_cm-1": 26, "speed_km_per_s": 3.8, "lifetime_ps": 25, "percent_of_heat": 2.6}, {"branch": 3, "at": "q = (0, 0, 1/11)", "equivalent_wavevectors": 2, "frequency_cm-1": 49, "speed_km_per_s": 5.9, "lifetime_ps": 10, "percent_of_heat": 2.5}, {"branch": 3, "at": "q = (1/7, 1/5, 0)", "equivalent_wavevectors": 4, "frequency_cm-1": 63, "speed_km_per_s": 5.7, "lifetime_ps": 6.0, "percent_of_heat": 2.1}, {"branch": 2, "at": "q = (1/7, 1/5, −1/11)", "equivalent_wavevectors": 4, "frequency_cm-1": 32, "speed_km_per_s": 3.4, "lifetime_ps": 17, "percent_of_heat": 2.0}, {"branch": 2, "at": "q = (1/7, 1/5, 0)", "equivalent_wavevectors": 4, "frequency_cm-1": 37, "speed_km_per_s": 3.5, "lifetime_ps": 13, "percent_of_heat": 1.7}], "heat_capacity_weighted_anharmonic_linewidth_percent_of_frequency": 5.2, "cubic_forces_at_classical_thermal_displacements_percent_of_harmonic": 20, "four_phonon_percent_of_heat_carrying_phonons_scattering": 13, "tunnelling_percent_of_conductivity": 22}, "ground_state": {"method": "r²SCAN", "program": "our DFT code", "energy_above_hull_meV_per_atom": 0, "magnetic_order_without_4f_moments": "none"}, "notes_on_the_results": {"notes": ["The conductivity would be 12% higher without four-phonon scattering, and 1% lower in the relaxation-time approximation.", "Our own correction for the longest sound waves, which phono3py's mesh samples poorly, gives 10% of the conductivity.", "The grains' walls are taken to scatter every phonon. The conductivity in grains includes 0.61 W/(m K) of tunnelling, which was calculated again with the walls' scattering added to the modes' widths. The values by axis within one grain include tunnelling.", "Tunnelling isn't calculated again for the mean values without four-phonon scattering and with one isotope of each element, but is held at 0.61 W/(m K).", "By the fitted force constants, the lowest optical mode at Γ is 118 cm⁻¹, moving the atoms mostly along a, with 84% of its kinetic energy on Er and 14% on Nb; and the lowest mode of the waves that double the cell, at the zone-boundary point q = (1, 0, 0) ≡ (0, 1, 0), is 66 cm⁻¹, with 47% of its kinetic energy on Er, 32% on Nb and 21% on O (18% on O2). A mode can be low because its atoms are heavy, so these shares needn't show which atom is held most loosely.", "At 600 K its phonons are strongly damped. Heat then also shifts their frequencies, which is left out, and can change the value by a third or more.", "A separate calculation of its harmonic spectrum, by frozen waves, found no imaginary mode at its own wavevectors."]}, "run_times": {"this_property": ["Drawing of randomly displaced supercells: 2 s on 4 vCPUs (Intel Xeon).", "Our DFT code, r²SCAN single point, 108 runs: from 8 s (48 atoms, 4 k-points) to 36 s (60 atoms, 6 k-points) on 4 vCPUs (AMD EPYC), summing to 38 min.", "Our DFT code, r²SCAN single point, 14 runs (60 atoms): from 10 s (2×2×2 k-mesh) to 16 s (12 k-points) on 16 vCPUs, summing to 2.9 min.", "Our DFT code, r²SCAN DFPT permittivity and Born charges with their ground state (12 atoms, 75 k-points, 144-point k-mesh for the field's response in a reduced basis, 672-point k-mesh for the sum of the electric susceptibility): 2.2 min on 16 vCPUs (Intel Xeon).", "phono3py and FourPhonon, phonon Boltzmann transport with three-phonon scattering and randomly sampled four-phonon processes, after a fit of force constants to given forces (12 atoms, 770 three-phonon q-points): 6.8 min on 16 vCPUs (Intel Xeon).", "Together these used 5.7 vCPU-hours."]}}